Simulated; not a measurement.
{"formula": "SiC", "space_group": "F-43m", "property": "point defect", "of": {"defect": "Na on Si's site"}, "method": {"name": "HSE06 supercell at one k-point, with the atoms relaxed from where r²SCAN left them after a search in PBEsol, and corrected for its size, with r²SCAN's changes of energy in a larger supercell of 144 atoms", "program": "VASP 6.6.1, with our DFT code for the band gap and the permittivities, and pydefect 0.10.1 for the correction", "known_error": "This sort of defect wasn't checked systematically, but donors' levels deeper than 0.1 eV were 0.3 eV from measured ones on average, and anion vacancies' 0.5 eV; those tests had no larger supercell and no relaxation in the hybrid. This method failed a later check on impurities of many sorts, though it would have passed without the cases in Ge. It missed 11 of 52 measured levels, and we allowed at most a fifth. With each missed one put at a band edge, it was off by 17% of the gap on average, and a guess of mid-gap by 24%. That leaves out 54 more, which it hadn't settled or hadn't been run for. Of the 33 in hosts other than Ge it missed 2, and was off by 9%, against that guess's 24%."}, "notes": ["Each charge's spin was chosen at a k-point that splits degenerate levels, and in PBEsol unless another came close there, so a higher one may be the true one. Only the nearest neighbours are listed, so longer bonds may be left out.", "The remaining notes are on the crystal's structure and ground state.", "The gap in r²SCAN is typically 20 to 30% too narrow, by our tests."], "caution": "Some of these results are doubtful; see the notes after them.", "structure": {"cell": {"a": 4.356}, "sites": [["Si", "4a", 0, 0, 0], ["C", "4c", 0.25, 0.25, 0.25]], "relaxed_in": "r²SCAN", "starting_structure": "a measured one from the Crystallography Open Database"}, "values": {"host_band_gap_eV": 2.23, "stable_charges": [0, -1, -2], "further_charges_may_be_stable": true, "transition_levels": [{"charges": "0/-1", "above_valence_band_eV": 1.68, "below_conduction_band_eV": 0.55}, {"charges": "-1/-2", "above_valence_band_eV": 1.98, "below_conduction_band_eV": 0.25}], "capture_of_a_carrier": {"charge_before": -1, "captures": "hole", "zero_phonon_line_eV": 1.68, "relaxation_energy_eV": 0.34, "mean_phonon_energy_meV": 76, "huang_rhys_factor": 4.5, "classical_barrier_to_nonradiative_capture_eV": 1.32, "emission_peak_if_radiative_eV": 1.34, "emission_width_at_300_K_eV": 0.4}}, "ground_state": {"method": "r²SCAN", "program": "our DFT code", "energy_above_hull_meV_per_atom": 0, "magnetic_order": "none"}, "notes_on_the_results": {"notes": ["Charges from +3 to −3 were calculated, in a supercell of 72 atoms whose images lie 9.7 Å apart. There, at one mean-value k-point, away from Γ, VASP relaxed 27 defect structures with PBEsol, and then, with r²SCAN, the best at each charge that the defect held. A relaxation stops, often at its first step in the second functional, once it is predicted to gain under 4 meV more in the first or 8 meV in the second, and that gain is counted. One that runs out of steps may have up to 50 meV left. The size correction (after Kumagai and Oba) uses a static permittivity of 9.8.", "VASP then relaxed the perfect cell and seven of the defect's structures in HSE06, on the same lattice. The perfect cell's atoms hardly moved. The valence-band top is the perfect cell's highest level, moved by r²SCAN's step from its k-point to the true top, and the gap of 2.2 eV is HSE06's by our DFT code.", "With r²SCAN, VASP also relaxed the states that are stable or nearly so in a larger supercell, of 144 atoms whose images lie 12.7 Å apart, and corrected them likewise. That changed their energies by −0.01 eV at 0, −0.01 eV at −1 and −0.10 eV at −2. HSE06 wasn't run in that cell, and its energies at those charges are given the same changes.", "As the Fermi level rises through the gap, the defect's charge goes from 0 to −1, then −2. (0/−1) lies 1.68 eV above the valence-band top and 0.55 eV below the conduction-band bottom. (−1/−2) lies 1.98 eV above the valence-band top and 0.25 eV below the conduction-band bottom. No positive state was found to be stable in the gap.", "Counting from the valence-band top, the study from r²SCAN's energies, in the same gap, has (0/−1) at 1.82 eV; (−1/−2) at 2.20 eV.", "At a charge of −2, with one unpaired electron and 59% of the atoms' spin on one C, it has 4 C at 2.18 Å, where Si had 4 C at 1.89 Å. At a charge of −1, with two unpaired electrons and 58% of the atoms' spin on two C, it has 4 C at 2.19 Å, where Si had 4 C at 1.89 Å. At a charge of 0, with three unpaired electrons and 69% of the atoms' spin on four C, it has 4 C at 2.21 Å, where Si had 4 C at 1.89 Å.", "In HSE06 some of the charge is in a band at a charge of +2, so that state is left out.", "The defect's own relaxation in HSE06 gained 0.01 eV at +3, 0.01 eV at 0, 0.01 eV at −1, 0.12 eV at −2 and 0.00 eV at −3.", "At a charge of −1 the defect can capture a hole from the valence-band top, which frees 1.68 eV. The atoms then move, by 0.9 amu^½ Å in mass-weighted distance, and give 0.34 eV to phonons, so the emission peaks at 1.34 eV. Of that relaxation, 0.11 eV is the correction for the cell's size, mostly for the ions' polarisation beyond it. The motion and its forces are only those within the cell. By the forces that set off that motion, the phonons' mean energy is 76 meV, and so the Huang–Rhys factor is 4.5. That makes the band 0.38 eV wide at half its height in the cold, and 0.40 eV at 300 K. The two states' parabolas cross 1.3 eV up, which is the classical barrier to capture without light. Any error in HSE06's gap passes into these energies. Stiff modes rule the phonons' mean energy, so the Huang–Rhys factor is a lower bound. In our one test, HSE06 put the emission of C in GaN 0.6 eV too low.", "That near the conduction-band bottom, and at so high a charge, (−1/−2) may not lie in the gap at all, given the error of the correction for the cell's size.", "These further numbers aren't settled. A state at a charge of +1 isn't counted, since a carrier is held only weakly or loosely, and a distortion that wasn't calculated might trap it. If it is counted, then by HSE06's own states, at +3, +2, +1, 0, −1, −2 and −3, (+1/0) lies 0.47 eV above the valence-band top.", "The closed shell at a charge of −3 didn't come out stable, but may be, since in r²SCAN the size correction and the valence-band top's move to HSE06's come to over two thirds of its level's height.", "The functionals r²SCAN, HSE06 and DD-RSH-CAM agree that this defect can turn negative (an acceptor level), and that it is stable at a charge of 0, −1 and −2. A level counts here however deep it is, and needn't dope the crystal. Further charges may be stable in each. Of the levels that can be compared, (−1/−2) differs most: r²SCAN, HSE06 and DD-RSH-CAM put it 99%, 89% and 89% of the way up their gaps, and differ by 10% of the gap. These results aren't independent: each hybrid starts from r²SCAN's structures and spins and tries no other charge, and r²SCAN takes HSE06's band edges.", "Across a series of dopants on Si's site in this crystal, r²SCAN, HSE06 and DD-RSH-CAM mostly agree on the trend of the levels that all three give as values. Among 16 dopants, 63 pairs of those levels have the same charges and lie at least 5% of the gap apart in some functional, and all three put 58 of these pairs in the same order. That leaves out any level that one of them doesn't settle, on which they may agree less. On whether a dopant can turn positive, negative, both or neither anywhere in the gap, they agree for 14 of the 20 whose stable charges all three give."]}, "run_times": {"this_property": ["Our DFT code, r²SCAN single point (2 atoms, 432 k-points): 3 s on 4 vCPUs (AMD EPYC).", "Our DFT code, HSE06 single point with band energies (2 atoms, 432 k-points, bands at 1 k-point): 4 s on 16 vCPUs (AMD EPYC).", "Our DFT code, r²SCAN single point with band energies (2 atoms, 10×10×10 k-mesh, bands at 4 k-points): 3 s on 4 vCPUs (AMD EPYC).", "Our DFT code, r²SCAN DFPT Γ-point phonons, permittivity and Born charges with their ground state (2 atoms, 432 k-points, further k-points of its own for the field's response): 5 s on 4 vCPUs (AMD EPYC).", "pydefect, finite-size charge corrections, 39 runs: 1 to 3 s each on 4 vCPUs (AMD EPYC), summing to 86 s.", "Its runs, timed or not, include those on the perfect crystal, and the semilocal search for the defect's structures."]}}